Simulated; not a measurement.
{"formula": "ScMg8Pt6", "space_group": "R-3", "property": "plasma frequency and Fermi velocity", "method": {"name": "r²SCAN", "program": "The DFT code and BoltzTraP2 26.3.1", "known_error": "In our tests on 28 metals, its plasma frequencies missed the measured ones by 13% in the median and were mostly too high, most of all in the magnets Fe and FeSn, at 1.7 and 2.6 times the measured."}, "notes": ["BoltzTraP2 interpolated the bands from 2940 irreducible k-points. The sums over the Fermi surface are at 300 K, without spin–orbit coupling. The plasma frequency is Drude's, unscreened. All electrons are taken to have one mean free path λ, which isn't calculated. Correlations that make electrons heavier are left out."], "values": {"plasma_frequency_eV": 4.05, "rms_fermi_velocity_1e5_m_per_s": 5.86, "resistivity_times_mean_free_path_1e-16_ohm_m2": 18.6, "lowest_plasma_frequency_eV": 4.01, "highest_plasma_frequency_eV": 4.06, "resistivity_times_mean_free_path_along_best_axis_1e-16_ohm_m2": 18.6, "resistivity_times_mean_free_path_along_worst_axis_1e-16_ohm_m2": 18.7}, "structure": {"cell": {"a": 7.707, "c": 16.286}, "sites": [["Sc", "3a", 0, 0, 0], ["Mg", "6c", 0, 0, 0.3336], ["Mg", "18f", 0.0017, 0.3302, 0.216], ["Pt", "18f", 0.0004, 0.6677, 0.6155]], "relaxed_in": "r²SCAN", "starting_structure": "a calculated one from the Alexandria database"}, "ground_state": {"method": "r²SCAN", "program": "dft", "energy_above_hull_meV_per_atom": 61, "magnetic_order": "none"}, "notes_on_the_results": {"notes": ["The plasma frequency is 4.06 eV in the ab plane and 4.01 along c, with a root mean square of 4.05. On their own k-mesh, these sums have 0.34 states per eV and atom at the Fermi level.", "The resistivity times λ is 18.6 × 10⁻¹⁶ Ω m² in the ab plane and 18.7 along c, with a harmonic mean of 18.6."]}, "run_times": {"this_property": ["r²SCAN single point with band energies, 12 runs (15 atoms, 162 k-points): from 12 s (bands at 56 k-points) to 75 s (bands at 980 k-points) on 16 vCPUs (Intel Xeon), summing to 8.7 min.", "BoltzTraP2, band interpolation and Boltzmann transport, 5 runs (15 atoms, 6 bands): from 4 s (56 irreducible k-points) to 63 s (2,940 irreducible k-points) on 4 vCPUs (AMD EPYC), summing to 84 s.", "Together these used 2.4 vCPU-hours."]}}